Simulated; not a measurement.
{"material": "CuPd(110) on PbF₂(111) (fluorite structure)", "family": "metal films on oxides and halides", "design": {"metal": "CuPd(110)", "substrate": "PbF2(111)"}, "interface": "CuPd(110) on PbF₂(111) (fluorite structure)", "metal_structure": "caesium chloride", "model": "A clean film on a clean face, at 0 K. It is strained to a common cell with at least six of its atoms to a layer, and never to a smaller one or a multiple of that, even where the two lattices match, so it usually meets the face at many different sites. The work of adhesion is the work to part them, or twice the metal's surface energy if that is less. The contact angle follows from it by the Young–Dupré equation.", "method": "r²SCAN+rVV10 with PAW at 450 eV, in the DFT code. The learned potential PET-MAD searched for the face's reconstruction and the film's placing, and DFT relaxed the lowest that it found, with the ceramic's lower half held and the film's outer layers rigid. There is no dipole correction. Each material's crystal and surface energy, and an insulator's band edges, were calculated once beforehand, and aren't among this design's timed runs.", "check_against_measurements": {"summary": "The work of adhesion was compared with published wetting, mostly read at second hand (Harding 1970, Ogino 1973, Li 1992, Gladkikh 2015, and others). Nearly all is of liquid drops, whose works were divided by 0.78, the median ratio of the liquids' measured tensions to the calculated surface energies. On 46 pairs, changes were 0.73 J/m² off, against 0.84 for predicting none, but changes of substrate alone were no better than predicting none, and Fe, Co and Ni on silica came out about 1 J/m² too low. So the least change is supported only for a change of metal. A single contact angle, fitted to all pairs, does better, at 0.60. Pairs that reacted in the laboratory were left out, though some are allowed here, such as Ti on MgO. The angle was not scored, and the height and the barrier are unchecked. Three pairs that were found later, on Y₂O₃ and BaTiO₃, were missed by 0.4 to 0.6 J/m², and leave those figures nearly as they are. Only 16 of the listed crystals were compared, so the rest are unchecked, as are films of Sb, Bi and compounds.", "properties": {"work of adhesion": {"bar": "missed, with an error in a change of 0.73 J/m² where at most 0.45 was allowed, and 73% of signs right where 80% were needed", "least_change_taken_as_resolved": "0.8 J/m²"}}, "failed": {"a work of adhesion's change between two substrates": "an error in a change of 0.68 J/m², against a bar of 0.45 and 0.60 for predicting no change"}}, "warnings": ["There is no spin–orbit coupling, which weakens the bonds of metallic bismuth, and lowers the conduction edge of a compound of lead or bismuth.", "The film is perfectly ordered, and none of its elements is let gather at a face. Its contact angle is only formal."], "caution": "Some of these results are doubtful; see the notes after them.", "work_of_adhesion_J_per_m2": 0.81, "work_to_part_J_per_m2": 0.81, "work_to_part_before_sides_relax_J_per_m2": 0.87, "work_to_part_by_PET_MAD_J_per_m2": 0.49, "given_back_as_sides_relax_J_per_m2": {"film": 0.02, "ceramic": 0.04}, "contact_angle_degrees": 126, "metal_surface_energy_J_per_m2": 1.95, "ceramic_surface_energy_mean_of_both_faces_J_per_m2": 0.38, "first_layer_above_highest_ceramic_atom_angstrom": 2.06, "first_layer_to_nearest_ceramic_atom": {"Cu–F": {"least_angstrom": 2.08, "mean_angstrom": 2.84, "film_atoms": 10, "film_atoms_near_the_least": 2, "near_means_within_angstrom": 0.35}, "Cu–Pb": {"least_angstrom": 3.12, "mean_angstrom": 3.35, "film_atoms": 10, "film_atoms_near_the_least": 7, "near_means_within_angstrom": 0.35}, "Pd–F": {"least_angstrom": 2.31, "mean_angstrom": 2.77, "film_atoms": 10, "film_atoms_near_the_least": 4, "near_means_within_angstrom": 0.35}, "Pd–Pb": {"least_angstrom": 2.95, "mean_angstrom": 3.29, "film_atoms": 10, "film_atoms_near_the_least": 5, "near_means_within_angstrom": 0.35}}, "in_the_top_angstrom_of_a_cell_of_the_bare_face": "1 F and 1 Pb", "area_angstrom2": 120.2, "film_principal_strains": [0.0349, -0.0664], "angle_as_laid_between_film_shortest_in_plane_bond_and_face_shortest_repeat_degrees": 4.0, "k_mesh": [3, 2, 1], "electron_barrier_with_HSE06_edges_eV": 2.67, "ceramic_HSE06_gap_on_its_mesh_eV": 5.75, "barrier_range_over_the_middle_atoms_eV": 0.27, "barrier_definition": "The bulk's HSE06 conduction edge, lined up on the electrostatic potential at the slab's middle atoms, less the slab's r²SCAN+rVV10 Fermi level. The range is the span of those atoms' line-ups. That span is between single sites of a thin, relaxed slab, and isn't the mean's error. In 173 test designs the innermost atoms alone moved the mean by at most about 0.25 eV.", "bulk_HSE06_and_r2SCAN_edges_seconds_on_16_CPUs": 18, "crystals": ["PbF₂ is indexed in Fm-3m, with a = 5.891 Å, as DFT relaxed it. It started from the Crystallography Open Database's entry 9014557, which PET-MAD relaxed first.", "CuPd is indexed in Pm-3m, with a = 2.966 Å, as DFT relaxed it. It started from the Crystallography Open Database's entry 9008813, which PET-MAD relaxed first."], "structure_relaxed_by_PET_MAD": {"cell_angstrom": [[-4.165, 7.215, 0.0], [-10.413, -10.822, 0.0], [0.0, 0.0, 27.806]], "elements": ["F", "F", "F", "F", "F", "F", "F", "F", "Pb", "Pb", "Pb", "Pb", "Pb", "Pb", "Pb", "Pb", "F", "F", "F", "F", "F", "F", "F", "F", "F", "F", "F", "F", "F", "F", "F", "F", "Pb", "Pb", "Pb", "Pb", "Pb", "Pb", "Pb", "Pb", "F", "F", "F", "F", "F", "F", "F", "F", "F", "F", "F", "F", "F", "F", "F", "F", "Pb", "Pb", "Pb", "Pb", "Pb", "Pb", "Pb", "Pb", "F", "F", "F", "F", "F", "F", "F", "F", "Pd", "Pd", "Pd", "Pd", "Pd", "Pd", "Pd", "Pd", "Pd", "Pd", "Cu", "Cu", "Cu", "Cu", "Cu", "Cu", "Cu", "Cu", "Cu", "Cu", "Pd", "Pd", "Pd", "Pd", "Pd", "Pd", "Pd", "Pd", "Pd", "Pd", "Cu", "Cu", "Cu", "Cu", "Cu", "Cu", "Cu", "Cu", "Cu", "Cu", "Pd", "Pd", "Pd", "Pd", "Pd", "Pd", "Pd", "Pd", "Pd", "Pd", "Cu", "Cu", "Cu", "Cu", "Cu", "Cu", "Cu", "Cu", "Cu", "Cu", "Pd", "Pd", "Pd", "Pd", "Pd", "Pd", "Pd", "Pd", "Pd", "Pd", "Cu", "Cu", "Cu", "Cu", "Cu", "Cu", "Cu", "Cu", "Cu", "Cu"], "positions_angstrom": [[-6.25, -1.204, 5.5], [-4.167, 2.404, 5.5], [-12.498, -4.811, 5.5], [-8.332, 2.404, 5.5], [-2.084, -1.204, 5.5], [-10.415, -8.418, 5.5], [-8.332, -4.811, 5.5], [-10.415, -1.204, 5.5], [-8.335, -2.408, 6.155], [-6.252, 1.2, 6.155], [-4.17, 4.807, 6.155], [-6.252, -6.015, 6.155], [-4.17, -2.408, 6.155], [-2.087, 1.2, 6.155], [-10.418, -6.015, 6.155], [-12.5, -2.408, 6.155], [-10.415, -3.608, 7.05], [-8.332, -0.001, 7.05], [-6.249, 3.606, 7.05], [-8.332, -7.216, 7.05], [-6.249, -3.608, 7.05], [-4.167, -0.001, 7.05], [-2.084, 3.606, 7.05], [-0.001, -0.001, 7.05], [-8.333, -2.406, 8.611], [-6.25, 1.201, 8.611], [-4.167, 4.808, 8.611], [-6.25, -6.014, 8.611], [-4.167, -2.406, 8.611], [-2.085, 1.201, 8.611], [-10.416, -6.014, 8.611], [-12.498, -2.406, 8.611], [-10.413, -3.607, 9.525], [-8.331, 0.0, 9.525], [-6.248, 3.607, 9.525], [-8.331, -7.215, 9.525], [-6.248, -3.607, 9.525], [-4.165, 0.0, 9.525], [-2.083, 3.607, 9.525], [0.0, 0.0, 9.525], [-6.249, -1.197, 10.432], [-4.172, 2.411, 10.425], [-12.502, -4.826, 10.402], [-8.336, 2.396, 10.432], [-2.07, -1.205, 10.403], [-10.411, -8.407, 10.44], [-8.338, -4.825, 10.423], [-10.412, -1.183, 10.428], [-10.436, -3.562, 12.056], [-8.334, -0.029, 12.101], [-6.258, 3.647, 12.095], [-8.38, -7.29, 12.118], [-6.263, -3.591, 12.084], [-4.136, -0.031, 12.11], [-2.041, 3.552, 12.103], [-0.038, 0.064, 12.139], [-6.26, -1.218, 12.994], [-4.179, 2.432, 12.916], [-12.513, -4.825, 12.95], [-8.329, 2.401, 12.939], [-2.086, -1.208, 13.027], [-10.42, -8.4, 13.015], [-8.372, -4.806, 12.93], [-10.403, -1.187, 12.935], [-8.404, -2.453, 13.663], [-6.21, 1.199, 13.553], [-4.126, 4.806, 13.607], [-6.277, -5.974, 13.569], [-4.167, -2.45, 13.661], [-2.193, 1.235, 13.892], [-10.452, -5.989, 13.59], [-12.409, -2.447, 13.871], [-14.663, -2.592, 15.966], [-26.202, -8.74, 15.884], [-16.669, -4.747, 16.046], [-17.553, -0.057, 15.974], [-18.487, -6.879, 15.884], [-20.187, -2.254, 15.798], [-21.163, -9.102, 15.815], [-21.881, -4.399, 16.026], [-22.905, -11.226, 16.073], [-23.734, -6.502, 15.887], [-17.535, -2.487, 15.81], [-14.166, -4.968, 15.958], [-19.287, -4.543, 16.067], [-15.92, -7.057, 15.988], [-21.052, -6.689, 15.985], [-18.63, -9.325, 15.941], [-23.702, -8.927, 15.961], [-20.305, -11.386, 16.1], [-15.005, -0.197, 16.11], [-22.291, -13.545, 15.838], [-16.258, -1.403, 18.028], [-12.946, -3.868, 18.001], [-18.144, -3.509, 18.109], [-15.009, -6.075, 18.139], [-20.276, -5.692, 18.153], [-17.26, -8.222, 18.018], [-22.369, -7.852, 18.022], [-19.183, -10.368, 18.166], [-24.377, -9.99, 18.174], [-21.397, -12.565, 18.089], [-15.528, -3.711, 18.111], [-16.55, 0.995, 18.109], [-17.655, -5.866, 18.122], [-18.886, -1.246, 17.869], [-19.826, -8.05, 17.882], [-20.725, -3.322, 18.084], [-21.749, -10.177, 18.104], [-22.934, -5.517, 18.11], [-24.052, -12.377, 18.079], [-24.939, -7.653, 17.915], [-14.539, -2.627, 20.209], [-25.994, -8.759, 20.209], [-16.622, -4.791, 20.209], [-17.663, -0.102, 20.209], [-18.704, -6.956, 20.209], [-19.746, -2.266, 20.209], [-20.787, -9.12, 20.209], [-21.828, -4.43, 20.209], [-22.87, -11.284, 20.209], [-23.911, -6.595, 20.209], [-17.142, -2.446, 20.209], [-14.018, -4.972, 20.209], [-19.225, -4.611, 20.209], [-16.101, -7.136, 20.209], [-21.308, -6.775, 20.209], [-18.184, -9.3, 20.209], [-23.39, -8.94, 20.209], [-20.266, -11.465, 20.209], [-15.059, -0.282, 20.209], [-22.349, -13.629, 20.209], [-16.101, -1.364, 22.306], [-12.977, -3.89, 22.306], [-18.184, -3.529, 22.306], [-15.06, -6.054, 22.306], [-20.266, -5.693, 22.306], [-17.142, -8.218, 22.306], [-22.349, -7.858, 22.306], [-19.225, -10.383, 22.306], [-24.432, -10.022, 22.306], [-21.308, -12.547, 22.306], [-15.58, -3.709, 22.306], [-16.622, 0.98, 22.306], [-17.663, -5.873, 22.306], [-18.704, -1.184, 22.306], [-19.746, -8.038, 22.306], [-20.787, -3.348, 22.306], [-21.828, -10.202, 22.306], [-22.87, -5.513, 22.306], [-23.911, -12.367, 22.306], [-24.952, -7.677, 22.306]]}, "structure_relaxed_by_DFT": {"cell_angstrom": [[-4.165, 7.215, 0.0], [-10.413, -10.822, 0.0], [0.0, 0.0, 27.806]], "elements": ["F", "F", "F", "F", "F", "F", "F", "F", "Pb", "Pb", "Pb", "Pb", "Pb", "Pb", "Pb", "Pb", "F", "F", "F", "F", "F", "F", "F", "F", "F", "F", "F", "F", "F", "F", "F", "F", "Pb", "Pb", "Pb", "Pb", "Pb", "Pb", "Pb", "Pb", "F", "F", "F", "F", "F", "F", "F", "F", "F", "F", "F", "F", "F", "F", "F", "F", "Pb", "Pb", "Pb", "Pb", "Pb", "Pb", "Pb", "Pb", "F", "F", "F", "F", "F", "F", "F", "F", "Pd", "Pd", "Pd", "Pd", "Pd", "Pd", "Pd", "Pd", "Pd", "Pd", "Cu", "Cu", "Cu", "Cu", "Cu", "Cu", "Cu", "Cu", "Cu", "Cu", "Pd", "Pd", "Pd", "Pd", "Pd", "Pd", "Pd", "Pd", "Pd", "Pd", "Cu", "Cu", "Cu", "Cu", "Cu", "Cu", "Cu", "Cu", "Cu", "Cu", "Pd", "Pd", "Pd", "Pd", "Pd", "Pd", "Pd", "Pd", "Pd", "Pd", "Cu", "Cu", "Cu", "Cu", "Cu", "Cu", "Cu", "Cu", "Cu", "Cu", "Pd", "Pd", "Pd", "Pd", "Pd", "Pd", "Pd", "Pd", "Pd", "Pd", "Cu", "Cu", "Cu", "Cu", "Cu", "Cu", "Cu", "Cu", "Cu", "Cu"], "positions_angstrom": [[-6.25, -1.204, 5.5], [-4.167, 2.404, 5.5], [-12.498, -4.811, 5.5], [-8.332, 2.404, 5.5], [-2.084, -1.204, 5.5], [-10.415, -8.418, 5.5], [-8.332, -4.811, 5.5], [-10.415, -1.204, 5.5], [-8.335, -2.408, 6.155], [-6.252, 1.2, 6.155], [-4.17, 4.807, 6.155], [-6.252, -6.015, 6.155], [-4.17, -2.408, 6.155], [-2.087, 1.2, 6.155], [-10.418, -6.015, 6.155], [-12.5, -2.408, 6.155], [-10.415, -3.608, 7.05], [-8.332, -0.001, 7.05], [-6.249, 3.606, 7.05], [-8.332, -7.216, 7.05], [-6.249, -3.608, 7.05], [-4.167, -0.001, 7.05], [-2.084, 3.606, 7.05], [-0.001, -0.001, 7.05], [-8.333, -2.406, 8.611], [-6.25, 1.201, 8.611], [-4.167, 4.808, 8.611], [-6.25, -6.014, 8.611], [-4.167, -2.406, 8.611], [-2.085, 1.201, 8.611], [-10.416, -6.014, 8.611], [-12.498, -2.406, 8.611], [-10.413, -3.607, 9.525], [-8.331, 0.0, 9.525], [-6.248, 3.607, 9.525], [-8.331, -7.215, 9.525], [-6.248, -3.607, 9.525], [-4.165, 0.0, 9.525], [-2.083, 3.607, 9.525], [0.0, 0.0, 9.525], [-6.254, -1.204, 10.422], [-4.178, 2.41, 10.4], [-12.5, -4.836, 10.402], [-8.338, 2.398, 10.417], [-2.073, -1.207, 10.407], [-10.41, -8.412, 10.424], [-8.344, -4.825, 10.401], [-10.405, -1.193, 10.405], [-10.453, -3.551, 12.024], [-8.331, -0.029, 12.05], [-6.279, 3.627, 12.056], [-8.348, -7.356, 12.066], [-6.239, -3.589, 12.038], [-4.157, -0.041, 12.053], [-2.046, 3.477, 12.068], [-0.029, 0.039, 12.074], [-6.26, -1.213, 12.949], [-4.168, 2.434, 12.895], [-12.486, -4.844, 12.934], [-8.327, 2.4, 12.903], [-2.09, -1.216, 12.983], [-10.405, -8.44, 12.981], [-8.367, -4.824, 12.885], [-10.405, -1.198, 12.905], [-8.389, -2.472, 13.495], [-6.215, 1.189, 13.452], [-4.152, 4.813, 13.387], [-6.28, -5.969, 13.467], [-4.172, -2.45, 13.53], [-2.191, 1.198, 13.81], [-10.416, -6.058, 13.302], [-12.376, -2.492, 13.808], [-14.55, -2.571, 15.894], [-26.262, -8.736, 15.772], [-16.675, -4.756, 15.933], [-17.553, -0.055, 15.853], [-18.464, -6.882, 15.769], [-20.136, -2.255, 15.708], [-21.172, -9.11, 15.711], [-21.857, -4.389, 15.919], [-22.924, -11.238, 15.966], [-23.622, -6.506, 15.748], [-17.447, -2.481, 15.773], [-14.203, -4.987, 15.908], [-19.269, -4.549, 15.994], [-15.905, -7.058, 15.912], [-21.021, -6.687, 15.917], [-18.611, -9.324, 15.886], [-23.742, -8.943, 15.867], [-20.3, -11.41, 16.007], [-15.01, -0.182, 15.987], [-22.106, -13.509, 15.785], [-16.221, -1.385, 17.928], [-12.936, -3.843, 17.908], [-18.151, -3.502, 18.018], [-15.04, -6.064, 18.057], [-20.267, -5.684, 18.063], [-17.238, -8.214, 17.921], [-22.367, -7.847, 17.92], [-19.208, -10.367, 18.069], [-24.426, -9.969, 18.069], [-21.356, -12.545, 18.019], [-15.528, -3.698, 17.987], [-16.603, 1.005, 18.0], [-17.672, -5.865, 18.01], [-18.851, -1.227, 17.782], [-19.813, -8.042, 17.782], [-20.738, -3.317, 17.981], [-21.79, -10.171, 17.99], [-22.914, -5.511, 17.999], [-24.006, -12.344, 18.012], [-24.928, -7.628, 17.759], [-14.546, -2.617, 20.094], [-26.0, -8.749, 20.094], [-16.628, -4.781, 20.094], [-17.67, -0.092, 20.094], [-18.711, -6.946, 20.094], [-19.752, -2.256, 20.094], [-20.794, -9.11, 20.094], [-21.835, -4.42, 20.094], [-22.876, -11.274, 20.094], [-23.918, -6.585, 20.094], [-17.149, -2.436, 20.094], [-14.025, -4.962, 20.094], [-19.232, -4.601, 20.094], [-16.108, -7.126, 20.094], [-21.314, -6.765, 20.094], [-18.19, -9.29, 20.094], [-23.397, -8.93, 20.094], [-20.273, -11.455, 20.094], [-15.066, -0.272, 20.094], [-22.356, -13.619, 20.094], [-16.108, -1.354, 22.191], [-12.984, -3.88, 22.191], [-18.19, -3.519, 22.191], [-15.066, -6.044, 22.191], [-20.273, -5.683, 22.191], [-17.149, -8.208, 22.191], [-22.356, -7.848, 22.191], [-19.232, -10.373, 22.191], [-24.438, -10.012, 22.191], [-21.314, -12.537, 22.191], [-15.587, -3.699, 22.191], [-16.628, 0.99, 22.191], [-17.67, -5.863, 22.191], [-18.711, -1.174, 22.191], [-19.752, -8.028, 22.191], [-20.794, -3.338, 22.191], [-21.835, -10.192, 22.191], [-22.876, -5.503, 22.191], [-23.918, -12.357, 22.191], [-24.959, -7.667, 22.191]]}, "notes_on_the_results": {"warnings": ["The ceramic's top, from which the height is taken, is at its highest F, and 0.26 Å above the bare face's. Of the atoms in its outer 1 Å, 2 of 8 F have risen by 0.26 Å and 2 of 8 F have sunk by 0.16 to 0.25 Å. The rest have kept their heights within 0.1 Å.", "The ceramic itself would cleave for less than the work of adhesion, at 0.75 J/m²."]}, "run_times": ["search of a film's placings with PET-MAD (152 atoms): 64 s on 16 vCPUs (AMD EPYC).", "r²SCAN+rVV10 relaxation of a slab, 5 runs (72 to 152 atoms): 73 to 753 s each on 16 vCPUs (AMD EPYC).", "r²SCAN+rVV10 levels of a slab (152 atoms): 129 s on 16 vCPUs (AMD EPYC)."]}